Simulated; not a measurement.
{"formula": "CeIrGe", "space_group": "Pnma", "property": "electric field gradients and quadrupole couplings", "method": {"name": "r²SCAN", "program": "dft", "known_error": "These runs use the DFT code's usual PAW data, as the ground state did."}, "notes": ["The gradients are for atoms at rest. Vzz is the tensor's principal value of largest size. A coupling is the size of eQVzz/h, for the isotope's tabulated quadrupole moment Q (Stone, IAEA, INDC(NDS)-0833, 2021).", "Spin–orbit coupling is left out, which can move the gradients at and beside Ce and Ir. In our tests it moved some heavy elements' by next to nothing, and Bi's in Bi₂Se₃ by over half.", "The gradients are those of the magnetic state, whose order, uneven filling of the orbitals or slight distortion can give a site a gradient or an asymmetry that the structure's symmetry forbids. Where it makes a site's atoms differ, the largest is given. An NQR line leaves out the hyperfine field of that order, which would split it.", "The remaining notes are on the crystal's structure and ground state.", "r²SCAN leaves the 4f electron of trivalent Ce at the Fermi level, which can make an insulator a metal. A partly filled 4f shell has several states in r²SCAN, and a calculation can end in one that is up to 0.1 eV per atom above the lowest.", "r²SCAN can give a metal moments that are too large, or that the real one lacks, and can choose the wrong order."], "caution": "Some of these results are doubtful; see the notes after them.", "values": {"sites": {"Ce": {"Vzz_1e21_V_per_m2": null}, "Ir": {"Vzz_1e21_V_per_m2": 28.1, "asymmetry": 0.15, "Vzz_axis": "at 85° to its shortest bond (to Ge)", "isotope": "191Ir", "quadrupole_coupling_size_MHz": 555, "highest_NQR_line_MHz": 278}, "Ge": {"Vzz_1e21_V_per_m2": 7.79, "asymmetry": 0.06, "isotope": "73Ge", "quadrupole_coupling_size_MHz": 36.9, "highest_NQR_line_MHz": 6.15}}}, "structure": {"cell": {"a": 7.11, "b": 4.407, "c": 7.54}, "sites": [["Ce", "4c", 0.016, 0.25, 0.1992], ["Ir", "4c", 0.2874, 0.25, 0.9109], ["Ge", "4c", 0.176, 0.25, 0.5834]], "relaxed_in": "r²SCAN", "starting_structure": "a measured one from the Crystallography Open Database"}, "ground_state": {"method": "r²SCAN", "program": "dft", "energy_above_hull_meV_per_atom": 0, "magnetic_order": "ferromagnetic"}, "notes_on_the_results": {"notes": ["In 10²¹ V/m², Vzz comes out as −3.93 (asymmetry 0.71) at Ce. That isn't given as a value, since the f shell may be partly filled, and this calculation can't be relied on for which of its orbitals are filled.", "By Löwdin's projections in the DFT code, Ir's d orbitals hold 8.00 electrons, and dxy + dx²−y² − (dxz + dyz)/2 − dz² is 0.00, with z along the axis of Vzz. These counts move charge from anions to cations, so they compare only between sites with like neighbours, and to about 0.03 electron. A positive imbalance makes Vzz more positive, but uneven p orbitals, which aren't counted, often outweigh it.", "The gradient at Ir is less sure than the known error says.", "At Ge, a coarser mesh of k-points may change the gradient by up to a quarter, or by 0.04 × 10²¹ V/m² where it is small."]}, "run_times": {"this_property": ["r²SCAN single point with electric field gradients (12 atoms, 792 k-points, spin-polarised): 3.0 min on 16 vCPUs (Intel Xeon).", "r²SCAN single point with electric field gradients on a coarser k-mesh as a check (12 atoms, 400 k-points, spin-polarised): 6.9 min on 4 vCPUs (Intel Xeon).", "r²SCAN single point (12 atoms, 384 k-points, spin-polarised): 2.2 min on 16 vCPUs (AMD EPYC).", "Together these used 1.8 vCPU-hours."]}}